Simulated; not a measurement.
{"formula": "Rb2SiH2F4", "space_group": "C2/m", "property": "relaxed structure and formation energy", "method": {"name": "r²SCAN", "program": "dft", "known_error": "On oxides and halides in our tests, it missed measured formation enthalpies by 0.07 eV per atom and volumes by 1% on average. Its competing phases and elements may have used any of our builds. Put on one zero, their energies agreed within 0.13 meV per atom in nine of ten, but about one magnetic run in fifty ended in another state."}, "notes": ["A learned potential took the relaxation's first steps, and DFT finished it. No distortion of lower symmetry was looked for, except any that an order of spins or orbitals brings, so the crystal may be unstable against one.", "The hull is built from a list of measured and predicted phases of these elements, in the same method. Most of those were relaxed by a learned potential and then loosely by DFT, which in a few left the potential's cell as it was.", "The formation energy leaves out zero-point energy, which matters with so much hydrogen.", "The formation energy is relative to bcc Rb, diamond Si, H₂ molecules and F₂ molecules.", "Our list of phases has no other structure of this formula, so none was compared.", "The gap in r²SCAN is typically 20 to 30% too narrow, by our tests."], "structure": {"cell": {"a": 9.933, "b": 5.711, "c": 4.707, "beta": 92.63}, "sites": [["Rb", "4i", 0.3418, 0, 0.2929], ["Si", "2a", 0, 0, 0], ["H", "4i", 0.1156, 0, 0.7993], ["F", "8j", 0.0828, 0.2187, 0.2024]], "relaxed_in": "r²SCAN", "before_relaxation": {"source": "a calculated one from the Alexandria database", "space_group": "C2/m", "cell": {"a": 10.141, "b": 5.848, "c": 4.806, "beta": 93.04}, "sites": [["Rb", "4i", 0.3435, 0, 0.289], ["Si", "2a", 0, 0, 0], ["H", "4i", 0.1089, 0, 0.7951], ["F", "8j", 0.0865, 0.2178, 0.1973]]}}, "values": {"formation_energy_eV_per_atom": -2.36, "energy_above_hull_meV_per_atom": 6, "cohesive_energy_eV_per_atom": 3.95, "band_gap_eV": 7.02, "gap_is_direct": false, "least_direct_gap_eV": 7.09, "density_g_per_cm3": 3.45, "volume_Å3_per_atom": 14.82, "magnetic_order": "none", "dimensions_of_bonding": 3, "is_polar": false, "nearest_neighbours_Å": {"Si–H": 1.52, "Si–F": 1.75, "Rb–F": 2.87}, "neighbours": {"Rb": "8 F at 2.87 to 2.96 Å and 4 H (2 at 2.92, 1 at 3.16 and 1 at 3.35 Å) [distorted RbF₈H₄ anticuboctahedron]", "Si": "2 H at 1.52 Å (180° apart) and 4 F at 1.75 Å [SiH₂F₄ octahedron]", "H": "1 Si at 1.52 Å and 4 Rb (2 at 2.92, 1 at 3.16 and 1 at 3.35 Å)", "F": "1 Si at 1.75 Å and 4 Rb at 2.87 to 2.96 Å"}, "shortest_distances_of_other_pairs_Å": {"Rb–Si": 3.57, "Rb–Rb": 3.62}, "lowest_mixture_of_other_formulas": [{"formula": "Rb2SiF6", "space_group": "Fm-3m", "share_of_atoms": 0.667, "formation_energy_eV_per_atom": -3.42, "structure_is_from": "the Materials Project"}, {"formula": "Rb2SiH6", "space_group": "Fm-3m", "share_of_atoms": 0.333, "formation_energy_eV_per_atom": -0.258, "structure_is_from": "our own calculations"}], "energy_above_that_mixture_meV_per_atom": 6}, "notes_on_the_results": {"notes": ["No moments survive from a start with parallel spins.", "The band gap is indirect, from the zone-boundary point k = (1, 0, −0.5) to a point near k = (0.96, 0, 0.2). The least direct gap lies at a point near k = (1.02, 0, −0.22). Here k is in the reciprocal axes of the conventional cell."]}, "run_times": {"relaxation_and_ground_state": ["The learned potential PET-MAD, first guess at the structure, which DFT may not use (9 atoms): 13 s on 4 vCPUs (AMD EPYC).", "r²SCAN single point, 2 runs (9 atoms): 7 s (72 k-points, spin-polarised) and 15 s (300 k-points) on 4 vCPUs (Intel Xeon).", "r²SCAN relaxation (9 atoms, 72 k-points, 5 steps): 17 s on 4 vCPUs (Intel Xeon).", "r²SCAN single point with band energies, 3 runs (9 atoms, 72 k-points): from 9 s (bands at 25 k-points) to 17 s (bands at 123 k-points) on 4 vCPUs (Intel Xeon), summing to 35 s.", "Together these used 5.8 vCPU-minutes."]}}